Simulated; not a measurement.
{"formula": "Mn3Co4Ga", "space_group": "I4/mmm", "property": "surface energy and work function", "of": {"face": "(1 0 1)", "terminations": ["half a plane of Co, with Mn at 0.45 Å, Co at 0.92 Å and Mn at 1.40 Å beneath it as cut", "half a plane of Co, with Ga at 0.49 Å beneath it as cut"]}, "method": {"name": "r²SCAN on a slab", "program": "dft", "known_error": "In our r²SCAN tests on four faces of Fe and Ni, work functions were 0.25 to 1.0 eV too low, and Fe's mean surface energy matched measurement; other magnets' are untested."}, "notes": ["The slab was started in the crystal's magnetic order, and no other was tried at the face.", "The surface stress is rough: in our test on one face of a metal, it went from 0.8 to 1.9 N/m with the mesh and the thickness.", "The moments are sizes, for each element's outermost atoms, however deep those lie. Each is within a sphere whose radius is about 0.4 of its atom's shortest bond, so a change in that bond at the face changes the value by that alone.", "The cut leaves half of one plane on each side, and a face that ends in a whole plane can have very different values.", "The cut breaks 28.9 Mn–Co (2.43 to 2.48 Å), 18.6 Co–Co (2.77 to 2.83 Å), 12.4 Co–Ga (2.48 Å), 12.4 Mn–Ga (2.83 to 2.84 Å) and 8.3 Mn–Mn (2.83 Å) bonds per nm², for the two new faces together.", "The slab's two sides differ, so its energy and stress are their means, and any pair of numbers is in the order of the terminations.", "The slab is bare and stoichiometric. A learned potential (PET-OMat) chose its cut and starting positions, from which r²SCAN relaxed it, with its middle held. A reconstruction may have been missed, and no other thickness was tried.", "The remaining notes are on the crystal's structure and ground state.", "r²SCAN puts the magnetic metals Cr, Fe and Co too low in energy beside many of their compounds, so one that has been made can seem unstable, most of all where that element is among its competing phases.", "r²SCAN can give a metal moments that are too large, or that the real one lacks, and can choose the wrong order.", "r²SCAN's large moments on Mn made several metals' volumes over 5% too large in our tests."], "structure": {"cell": {"a": 4.003, "c": 11.417}, "sites": [["Mn", "2a", 0, 0, 0], ["Mn", "4e", 0, 0, 0.2513], ["Co", "8g", 0, 0.5, 0.1286], ["Ga", "2b", 0, 0, 0.5]], "relaxed_in": "r²SCAN", "starting_structure": "a calculated one from the Alexandria database", "slab": {"atoms": 48, "thickness_A": 11.3, "surface_cell": {"a": 6.37, "b": 8.01, "gamma": 71.7}}}, "values": {"mean_surface_energy_J_per_m2": 2.43, "work_function_eV": [4.06, 4.58], "mean_tensile_surface_stress_averaged_over_directions_N_per_m": -0.6, "outer_atoms_move_out_from_slab_middle_A": [{"Co": -0.15}, {"Co": -0.2}], "moment_within_spheres_of_topmost_atoms_μB": [{"Co": 2.0, "Mn": 3.8}, {"Co": 1.93, "Mn": {"least": 3.21, "greatest": 3.57}}], "their_moment_within_spheres_in_the_crystal_μB": [{"Co": 1.0, "Mn": 2.84}, {"Co": 1.0, "Mn": 2.84}]}, "ground_state": {"method": "r²SCAN", "program": "dft", "energy_above_hull_meV_per_atom": 46, "magnetic_order": "ferromagnetic"}, "notes_on_the_results": {"notes": ["Another cut of this face gives 2.46 J/m², as the mean of its two sides.", "Another cut of this face gives 2.46 J/m²."]}, "run_times": {"this_property": ["The learned potential PET-OMat, first guess at the structure, which DFT may not use (8 atoms): 8 s on 4 vCPUs (Intel Xeon).", "The learned potential PET-OMat, screening and relaxations of candidate slabs, 3 runs (at most 96 atoms): from 26 s (1 face) to 2.1 min (14 faces) on 16 vCPUs, summing to 3.0 min.", "r²SCAN relaxation in a fixed cell (16 atoms, 81 k-points, spin-polarised, cell with vacuum, 7 steps): 97 s on 4 vCPUs (Intel Xeon 6975P-C).", "r²SCAN relaxation in a fixed cell (32 atoms, 49 k-points, spin-polarised, cell with vacuum, 5 steps): 63 s on 16 vCPUs (AMD EPYC).", "r²SCAN single point, 3 runs (spin-polarised): from 67 s (8 atoms, 2,352 k-points) to 2.1 min (8 atoms, 2,300 k-points) on 4 vCPUs, summing to 4.5 min.", "r²SCAN single point (32 atoms, 100 k-points, spin-polarised, cell with vacuum): 95 s on 16 vCPUs (AMD EPYC).", "r²SCAN relaxation in a fixed cell, 3 runs (spin-polarised, cell with vacuum): from 2.5 min (24 atoms, 81 k-points, 7 steps) to 15 min (48 atoms, 30 k-points, 9 steps) on 16 vCPUs (AMD EPYC), summing to 20 min.", "r²SCAN single point, 6 runs (spin-polarised): from 53 s (8 atoms, 3,528 k-points) to 7.7 min (48 atoms, 63 k-points, cell with vacuum) on 16 vCPUs (AMD EPYC), summing to 17 min.", "Together these used 12 vCPU-hours.", "These runs were for 5 cuts of its faces together."]}}